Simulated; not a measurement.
{"material": "amorphous B₅₆La₃₇Si₇ oxide", "nominal_atomic_percent": {"B": 22.09, "La": 14.6, "O": 60.55, "Si": 2.76}, "how_its_cells_were_made": "The learned potential PET-MAD-S 1.6 cooled 6 melts of about 100 atoms (starting temperature 3500 to 4200 K) at 95 to 110 K/ps, with its pressure corrected to DFT's, to 45% of their starting temperature, and then to 300 K in a few ps. VASP, in r²SCAN+rVV10 without spin, then relaxed each glass's atoms and volume at 0 K. Springs kept the hot anions from pairing. So fast a quench leaves more disorder than a real glass has, and the composition may really crystallise or unmix.", "caution": "Some of these results are doubtful; see the notes after them.", "cells": 6, "density": {"method": "The volume that VASP's r²SCAN+rVV10 gave after the learned potential's quench.", "known_error": "It was 4% from the measured density (root mean square) in 45 oxide glasses and dense films.", "g_per_cm3": 4.15}, "thermal_conductivity": {"method": "Calculated by the harmonic theory of Allen and Feldman, in r²SCAN+rVV10 without spin, by our plane-wave PAW DFT code. That relaxed each cell's atoms again at its volume, to 0.003 eV/Å, and found its force constants by perturbation theory, at 500 eV and Γ. They were interpolated to 4×4×4 wavevectors, with the long-ranged forces of the Born charges. A mode's diffusivity sums its couplings to the others by the heat flux, and we gave that sum's delta function a Gaussian's standard deviation of 1.2 to 1.4 meV, which is four spacings of the lower half of the modes. The modes have Bose–Einstein statistics, and the structure is frozen at every temperature. Anharmonicity, the long free paths of sound waves, any electrons' heat and a film's interfaces are left out.", "known_error": "It usually reads low, and it failed its check on films. For about 55 bulk oxide glasses at room temperature, it gave a median 0.8 of the measured value, and 0.65 to 1.1 for eight in ten. About a quarter of those were measured as diffusivities, which we multiplied by our own heat capacities. For 19 oxide and nitride films the median was 0.8 too, but that range was 0.5 to 1.6, and it predicted the changes between one laboratory's films no better than assuming none. In–Zn and In–Ga–Zn oxides read 0.45 to 0.75, and no oxide of Hf or Zr could be checked. Other temperatures are nearly unchecked, and the cold values can be much lower still, as Si₃N₄'s was at 100 K.", "numerical_tests": "In tests on three to fourteen oxide cells each, other k-points, a higher cutoff or HSE06 moved the value at 300 K by under 2%. Twice the atoms moved Al₂O₃'s by 2%, and SiO₂'s by −1 ± 8%. VASP's force constants, with our own sum, agreed within 3% in two cells.", "cautions": ["Some of these results are doubtful; see the notes after them."], "at_300_k_w_per_m_k": 0.507, "its_standard_error_over_the_cells": 0.009, "by_cell_at_300_k_w_per_m_k": {"1": 0.532, "2": 0.492, "3": 0.509, "4": 0.53, "5": 0.505, "6": 0.475}, "thermal_diffusivity_at_300_k_mm2_per_s": 0.257, "by_temperature_w_per_m_k": {"100 K": 0.324, "150 K": 0.405, "200 K": 0.453, "250 K": 0.484, "300 K": 0.507, "400 K": 0.54, "500 K": 0.562, "600 K": 0.578}, "notes_on_the_results": {"cautions": ["In cells 1 and 4, some interpolated modes away from Γ are imaginary, and are left out."]}}, "minimum_thermal_conductivity": {"method": "Cahill and Pohl's formula, for comparison, with the speeds of sound from Voigt's averages of VASP's r²SCAN+rVV10 elastic constants. For those a learned potential proposed how the ions follow a strain.", "known_error": "For about 75 oxides and nitrides, the value at 300 K was a median 1.0 times the measured one, and 0.7 to 1.6 for eight in ten. Such cells' Young's moduli average about a fifth under the measured ones, so the speeds are probably a tenth low.", "longitudinal_and_transverse_speeds_km_per_s": [4.68, 2.37], "at_300_k_w_per_m_k": 0.85, "at_high_temperature_w_per_m_k": 0.94}, "thermodynamics": {"method": "Our harmonic sums over the same r²SCAN+rVV10 modes of our DFT code, at constant volume.", "known_error": "They weren't checked against measurements. They leave out anharmonicity, expansion, the glass transition and the configurational entropy.", "heat_capacity_j_per_g_k": {"100 K": 0.218, "150 K": 0.306, "200 K": 0.374, "250 K": 0.43, "300 K": 0.477, "400 K": 0.549, "500 K": 0.599, "600 K": 0.635}, "vibrational_entropy_at_300_k_j_per_k_and_mole_of_atoms": 17.7, "zero_point_energy_mev_per_atom": 98.5}, "vibrations": {"method": "Our sums over the same harmonic r²SCAN+rVV10 modes and Allen–Feldman diffusivities of our DFT code, with the cells pooled. A participation ratio is 1 where all atoms share a mode's energy equally.", "known_error": "They weren't checked against measurements. In four cells of various glasses, VASP's wavenumbers agreed within about 5 cm⁻¹ (root mean square). So small a cell describes the lowest band poorly, and overstates a localised mode's participation ratio.", "columns": ["per cent of the modes", "their mean diffusivity in mm²/s", "per cent of the conductivity at 300 K", "their mean participation ratio at Γ", "per cent of the infrared intensity at Γ, by the Born charges of every cell"], "by_wavenumber_per_cm": {"0 to 100": [9.8, 0.522, 31.2, 0.21, 0.7], "100 to 200": [17.6, 0.317, 33.0, 0.33, 6.0], "200 to 300": [14.4, 0.23, 18.3, 0.32, 8.6], "300 to 400": [8.0, 0.222, 8.8, 0.25, 3.4], "400 to 500": [6.3, 0.127, 3.4, 0.19, 3.0], "500 to 600": [6.8, 0.085, 2.0, 0.19, 3.0], "600 to 700": [6.7, 0.049, 1.0, 0.14, 3.6], "700 to 800": [6.2, 0.047, 0.7, 0.11, 3.2], "800 to 900": [3.4, 0.039, 0.2, 0.11, 2.9], "900 to 1000": [4.4, 0.041, 0.2, 0.09, 6.0], "1000 to 1100": [2.6, 0.04, 0.1, 0.08, 4.8], "1100 to 1200": [2.8, 0.102, 0.2, 0.07, 13.6], "1200 to 1300": [3.9, 0.117, 0.3, 0.08, 13.1], "1300 to 1400": [4.1, 0.17, 0.3, 0.08, 17.5], "1400 to 1500": [2.7, 0.205, 0.2, 0.08, 9.3], "1500 to 1600": [0.3, 0.126, 0.0, 0.04, 1.0], "1900 to 2000": [0.1, 0.022, 0.0, 0.02, 0.3]}}, "dielectric_response": {"method": "Perturbation theory in r²SCAN+rVV10 by our DFT code, on a shifted 2×2×2 mesh, with the ions' part from the harmonic modes at Γ. One soft mode can dominate that part in a cell, so these are medians over every cell.", "known_error": "These weren't themselves checked against measurements. In 356 oxide cells both constants were a median 2% above those of a method in VASP, whose static constant erred by about 25% against measured oxides. That one was 1.6 to 1.8 times too high for five of nine films with much La or Zr, and only 0.4 to 0.6 of the four highest measured constants, those of Nb₂O₅, SrTa₂O₆, LaLuO₃ and a bismuth borate.", "electronic_dielectric_constant": 3.05, "static_dielectric_constant": 11.2, "mean_born_charges_e": {"B": 2.22, "La": 4.01, "O": -1.92, "Si": 3.18}}, "notes_on_the_results": {"caution": ["In these cells, as last relaxed in r²SCAN+rVV10 by our DFT code, boron has only two neighbours within 2 Å at 1 of 133 sites. The learned potential's fast quench often leaves such atoms, which a real glass needn't have. In r²SCAN+rVV10, cells with them typically have a harmonic mode at 1,800 to 2,100 cm⁻¹, which cells without them lack."]}, "run_times": ["r²SCAN+rVV10 relaxation, perturbation theory with a field and Allen–Feldman sums in our DFT code, 6 runs (99 to 104 atoms): 433 to 556 s each on 16 vCPUs (AMD EPYC)."]}